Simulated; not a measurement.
{"formula": "Rb2KHoF6", "space_group": "Fm-3m", "property": "band gap under pressure", "method": {"name": "r²SCAN, from cells of slightly less and more volume with the shape and atoms relaxed, at 0 K", "program": "our DFT code", "known_error": "In our tests of r²SCAN on nine mostly stiff crystals without moments, the gap's dE/d ln V was on average 1.0 eV from the measured one and its dE/dP 7 meV per GPa, though a soft crystal's error per GPa can be many times that; none of those tests used our PAW files with 4f in the core."}, "notes": ["The remaining notes are on the crystal's structure and ground state.", "Ho is calculated as trivalent, with its 4f electrons held in the core, so their moment and levels are left out. Its PAW file is pslibrary's, regenerated with an added f projector that was set by agreement with VASP.", "The gap in r²SCAN is usually too narrow, but the 4f levels that are left out, above all Pr's and Tb's, can really lie inside a wide gap, and make the real one narrower still."], "caution": "Some of these results are doubtful; see the notes after them.", "values": {"gap_slope_with_pressure_meV_per_GPa": null, "gap_slope_with_log_volume_eV": null, "least_direct_gap_slope_with_log_volume_eV": null, "hydrostatic_bulk_modulus_GPa": 35.8}, "structure": {"cell": {"a": 9.293}, "sites": [["Rb", "8c", 0.25, 0.25, 0.25], ["K", "4a", 0, 0, 0], ["Ho", "4b", 0.5, 0.5, 0.5], ["F", "24e", 0.2694, 0, 0]], "relaxed_in": "r²SCAN", "starting_structure": "a calculated one from the Open Quantum Materials Database"}, "ground_state": {"method": "r²SCAN", "program": "our DFT code", "energy_above_hull_meV_per_atom": 29, "band_gap_eV": 7.02, "magnetic_order_without_4f_moments": "none"}, "notes_on_the_results": {"notes": ["With 2% less and more volume (steps of 0.02 in ln V), and the shape and atoms relaxed, the pressure changes by +0.75 and −0.68 GPa, which is a bulk modulus of 35.8 GPa.", "The r²SCAN gap changes by +66 meV when squeezed and by −87 meV when stretched. Those make no single slope. The squeezed side alone gives a dE/d ln V of −3.32 eV and the stretched side −4.37, and neither counts as a result.", "The least direct gap changes by +66 meV when squeezed and by −87 meV when stretched. Those make no single slope. The squeezed side alone gives a dE/d ln V of −3.32 eV and the stretched side −4.37, and neither counts as a result.", "Its elastic constants didn't settle whether the structure is mechanically stable, and these results are for it with its symmetry kept.", "The remaining notes are on the crystal's structure and ground state.", "The crystal lies 29 meV per atom above another structure of this formula, one built by analogy with a form of Rb₂KYF₆, in space group P2_1/c."]}, "run_times": {"this_property": ["Our DFT code, r²SCAN relaxation in a fixed cell, 3 runs (10 atoms, 6×6×6 k-mesh): from 11 s (1 step) to 16 s (3 steps) on 4 vCPUs (AMD EPYC), summing to 42 s.", "Our DFT code, r²SCAN single point with band energies, 3 runs (10 atoms, 4×4×4 k-mesh, bands at 22 k-points): 8 s each on 4 vCPUs (AMD EPYC), summing to 24 s.", "Together these used 4.4 vCPU-minutes."]}}